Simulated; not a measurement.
{"formula": "CsRbAgBi", "space_group": "P2_1/m", "property": "effective masses", "method": {"name": "r²SCAN+rVV10 without spin–orbit coupling or phonons, as the bare bands' conductivity masses, averaged over each edge's carriers at 300 K", "program": "The DFT code and BoltzTraP2 26.3.1", "known_error": "Without spin–orbit coupling, masses in compounds of Tl, Pb, Bi, Po or At can be far off, and in our tests on two lead chalcogenides were about four times the measured ones or more."}, "notes": ["A carrier's mass is the harmonic mean over directions.", "The distance to the next band is the least at one k-point, among the states within 0.1 eV of the edge.", "Spin–orbit coupling on its heavy atoms can change the masses markedly.", "Coordinates of k are in the reciprocal axes of the conventional cell.", "The remaining notes are on the crystal's structure and ground state.", "The gap in r²SCAN+rVV10 is typically 20 to 30% too narrow, by our tests.", "With spin–orbit coupling a gap in r²SCAN+rVV10 is usually too narrow, so it needn't be nearer the real one than the gap without."], "caution": "Some of these results are doubtful; see the notes after them.", "structure": {"cell": {"a": 6.688, "b": 6.657, "c": 7.573, "beta": 106.71}, "sites": [["Cs", "2e", 0.4543, 0.25, 0.8337], ["Rb", "2e", 0.8114, 0.25, 0.5118], ["Ag", "2a", 0, 0, 0], ["Bi", "2e", 0.2353, 0.25, 0.2729]], "relaxed_in": "r²SCAN+rVV10", "starting_structure": "a calculated one from the Open Quantum Materials Database"}, "values": {"electron_mass_mₑ": 0.26, "electron_masses_by_direction_mₑ": {"along b": 0.22, "at 15° from c": 0.27, "at 15° from the normal to the bc plane": 0.29}, "electron_density_of_states_mass_mₑ": 0.24, "effective_density_of_conduction_states_at_300_K_per_cm3": 3e+18, "conduction_bottom_at": "Γ", "distance_to_the_next_conduction_band_eV": 0.06, "hole_mass_mₑ": 3.0, "hole_masses_by_direction_mₑ": {"at 6° from the normal to the bc plane": 2.3, "along b": 3.0, "at 6° from c": 4.1}, "hole_density_of_states_mass_mₑ": 5.6, "effective_density_of_valence_states_at_300_K_per_cm3": 3.4e+20, "valence_top_at": "Γ", "distance_to_the_next_valence_band_eV": 0.04}, "ground_state": {"method": "r²SCAN+rVV10", "program": "dft", "energy_above_hull_meV_per_atom": 0, "magnetic_order": "none"}, "notes_on_the_results": {"notes": ["With spin–orbit coupling the valence top is at a point near k = (0.19, 0.4, 0.24), so the holes' masses may differ from these."]}, "run_times": {"this_property": ["r²SCAN+rVV10 single point with band energies, 6 runs (8 atoms, 30 k-points): from 10 s (bands at 53 k-points) to 24 s (bands at 320 k-points) on 16 vCPUs (Intel Xeon), summing to 1.7 min.", "r²SCAN+rVV10 single point with band energies (8 atoms, 30 k-points, bands at 1 k-point): 10 s on 4 vCPUs (Intel Xeon).", "BoltzTraP2, band interpolation and Boltzmann transport (8 atoms, 6 bands, 821 irreducible k-points): 23 s on 4 vCPUs (AMD EPYC).", "Together these used 29 vCPU-minutes."]}}